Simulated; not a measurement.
{"formula": "Ti3AlC2", "space_group": "P6_3/mmc", "property": "sound speeds, the Debye temperature, and rough estimates of the thermal conductivity", "method": {"name": "Christoffel's equation for sound, starting from the crystal as relaxed in LAK", "program": "VASP 6.6.1", "run_in": "LAK", "by_quantity": ["Debye temperature, longitudinal speed of sound, transverse speed of sound: LAK, from the elastic constants"], "in_general": "The elastic constants, from strained cells in the ground state's own method, give the speeds and the Debye temperature. Cahill's model gives the conductivity of a glass, and Slack's formula a rough one for the crystal, with no scattering calculated and the anharmonicity guessed from Poisson's ratio. In our test on 51 measured crystals, with r²SCAN's elastic constants, Slack's was typically off by a factor of 2.6, either way. The ground state's own program gives the stresses. Our own scripts fit the elastic constants to them, and apply the published formulas."}, "values": {"longitudinal_sound_speed_of_a_polycrystal_in_km/s": 9.23, "shear_sound_speed_of_a_polycrystal_in_km/s": 5.8, "Debye_mean_of_the_sound_speeds_in_km/s": 6.38, "highest_sound_speed_in_any_direction_in_km/s": 9.53, "lowest_sound_speed_in_any_direction_in_km/s": 5.63, "acoustic_impedance_of_a_polycrystal_in_MRayl": 38.6, "Debye_temperature_from_the_elastic_constants_in_K": 810, "least_lattice_thermal_conductivity_at_300_K_by_Cahill's_model_in_W/(m_K)": 1.48, "lattice_thermal_conductivity_at_300_K_by_Slack's_formula_in_W/(m_K)": null}, "structure": {"cell": {"a": 3.084, "c": 18.735}, "sites": [["Ti", "2a", 0, 0, 0], ["Ti", "4f", "1/3", "2/3", 0.1273], ["Al", "2b", 0, 0, 0.25], ["C", "4f", "1/3", "2/3", 0.5693]], "relaxed_in": "LAK", "starting_structure": "a calculated one from the Materials Project"}, "notes_on_the_results": {"notes": ["Sound, from the elastic constants by VASP's LAK: in a polycrystal 9.23 km/s lengthwise and 5.80 in shear, from a bulk modulus of 169 GPa, a shear modulus of 141 GPa and a density of 4.19 g/cm³. Its acoustic impedance is 38.6 MRayl.", "The three waves' speeds in km/s are 9.53, 6.00 and 5.63 along a; 8.81, 5.63 and 5.63 along c. Over all directions they range from 5.63 to 9.53.", "Debye temperature: 810 K, from a mean speed of 6.38 km/s, which is over the single crystal's directions and weights the slowest waves most.", "Cahill's model gives 1.48 W/(m K) at 300 K for the conductivity that its lattice would have as a glass, which is roughly the least that it could have.", "In LAK it is a metal, whose electrons carry and scatter heat, so Slack's estimate is left out."]}, "run_times": {"this_calculation": ["The learned potential PET-OMat, finite-difference Hessian to precondition DFT's relaxation, 4 runs (12 atoms): 5 to 6 s each on 4 vCPUs (AMD EPYC), summing to 21 s.", "VASP, LAK relaxation in a fixed cell for the elastic constants, 2 runs (12 atoms, 1,083 k-points, 3 steps): 11 to 12 min each on 16 vCPUs (AMD EPYC).", "VASP, LAK relaxation in a fixed cell for the elastic constants, 2 runs (12 atoms, 1,083 k-points): 23 min (3 steps) and 31 min (5 steps) on 32 vCPUs (AMD EPYC).", "Together these used 35 vCPU-hours."]}}